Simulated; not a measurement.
{"step": "SiH3CH3* → SiH2CH3* + H*", "face": "CoSi(100)", "about": "Part of a network of reactions for the thermal atomic layer deposition of CoSi on itself. The slab was cut from the crystal at rev-vdW-DF2's lattice (a = 4.419 Å), and is 7.5 Å thick, with its lowest 50% of atoms held and Co and Si outermost. In rev-vdW-DF2 it had the lowest surface energy, by only 1 to 3%, of 29 endings of 6 low-index faces that aren't polar, each in its smallest cell, at chemical potentials midway between those of the film's equilibria with its two neighbouring solids. In rev-vdW-DF2's tests of this slab with Cl, CO and an adatom, a finer k-mesh than the energies' moved an energy of adsorption by up to 0.008 eV (0.5%), a wider cell (where the site was the same) by 0.005 eV (0.3%), and more held layers by 0.01 eV (0.7%), where the percentages are of those energies' mean size. The clean slab has no moment in rev-vdW-DF2, but r²SCAN+rVV10 has a magnetic state that is 20 meV an atom lower, which isn't used.", "method": "Plane-wave PAW DFT in our DFT code. rev-vdW-DF2 made the structures and vibrations, from starts that learned potentials proposed, and r²SCAN+rVV10, optB88-vdW and RPBE are single points on those structures. optB88-vdW is close kin to rev-vdW-DF2, so their agreement shows little, and RPBE has no dispersion, so it binds large fragments too weakly. A star marks what is adsorbed. Each fragment is alone in its cell on a clean face, where a film that grows is crowded and rough. Energies are electronic, with no zero-point energy unless they say so. The slab is Co48Si48, with its lowest 48 atoms held, in a cell of 1.17 nm² by 25 Å, with a dipole correction. Its k-mesh is 2×2 shifted for structures and 3×3 for energies, which are extrapolated from a Gaussian smearing of 0.2 eV. Each energy had a search for lower electronic states. rev-vdW-DF2's also tested for a magnet, and the other methods have spin only where it found one. Wavenumbers are with the slab held still, so by the reduced mass the stretch of a bond to one of its atoms is too low, by up to about half where that atom is much the lighter. Reactants and products are each at their lowest found, and apart, from runs that aren't among those timed here. For a metal complex that any cycle doses, a whole silane, H2, O2, O3 and N2O, that is only among the forms in which it lands from the gas. Free molecules and solids were relaxed in rev-vdW-DF2 too, in cells and meshes of their own, and each method has one cutoff for them and the slab. Atoms count as bonded within 1.22 times the sum of their covalent radii plus 0.1 Å, and hollows of different stacking aren't told apart.", "search": "The learned potential PET-MAD began 18 scans and 40 guesses with the bonds half made, and refined the lowest, which it also tried at 24 other places. Another learned potential climbed from 32 copies of the lowest tops. DFT tried 4 of the lowest paths, and a lower one may exist. Moves between sites and conformers are taken to be faster than the step. One calculator jumped between all these structures, which is the likely cause of any warning on its trajectory's energy.", "known_errors": ["Against 15 barriers of small molecules on Ru, Rh, Ir and NiAl, derived from measurements (three are those of functionals that match molecular beams, one of them RPBE), the mean absolute error was 0.41 eV (46% of the mean size) in rev-vdW-DF2, 0.50 (55%) in r²SCAN+rVV10, 0.35 (39%) in optB88-vdW and 0.16 (18%) in RPBE. On average rev-vdW-DF2 put the 7 from the gas 0.56 eV (77%) too low, the 5 splittings on the surface 0.29 eV (31%) too low and the 3 recombinations 0.28 eV (22%) too high. In rev-vdW-DF2, 29 differences between them of over 0.2 eV (0.87 on average) were 58% off, and 86% had the right sign. So rev-vdW-DF2 missed our pass mark (0.2 eV and 25%, with differences under 50% off and 85% right in sign). RPBE met it. Trends between faces are barely tested. No measured case had a halogen, a precursor or a large ligand, or was on Mo or a silicide.", "A random 162 steps were searched again on PET-MAD alone, about three times as hard and from another seed. In rev-vdW-DF2 its top was over 0.1 eV lower (about 14% of a typical barrier) in 24, and that much higher in 11. Only 10 of the lower ones were converged saddles that lead to the products, and those were at most 0.5 eV lower.", "As a test of the program alone, VASP made r²SCAN+rVV10 single points on the same structures for 1099 steps of smaller fragments without spin. Its barriers differed from our DFT code's by a mean 0.004 eV (0.6% of their mean size), and by at most 0.03."], "outcome": "The top is a saddle that was converged on DFT's forces, with a negative curvature along its mode. DFT relaxations from its two sides gave the structures before and after it. Those could stop at 0.05 eV/Å, so either may be a shelf and no true minimum.", "top_above_the_reactants_eV": {"rev-vdW-DF2": 0.2, "r²SCAN+rVV10": 0.23, "optB88-vdW": 0.23, "RPBE": 0.22, "range": "0.03 eV, 14% of their mean size (0.03 eV without RPBE)"}, "top_above_the_free_molecule_eV": {"rev-vdW-DF2": -1.01, "r²SCAN+rVV10": -1.25, "optB88-vdW": -0.88, "RPBE": -0.3, "range": "0.95 eV, 110% of their mean size (0.37 eV without RPBE)", "signs": "agree"}, "reaction_energy_eV": {"rev-vdW-DF2": -0.27, "r²SCAN+rVV10": -0.32, "optB88-vdW": -0.18, "RPBE": -0.16, "range": "0.16 eV, 69% of their mean size (0.14 eV without RPBE)", "signs": "agree"}, "rates": {"about": "By transition-state theory, at kT/h over the highest in free energy of the top and the two sides, with no tunnelling, diffusion or count of equivalent paths. Where two fragments meet, a constant is per site, and is to be multiplied by both coverages. The adsorbate's atoms vibrate harmonically on a rigid slab, with imaginary modes and those under 50 cm⁻¹ raised to that, which understates the entropy of what is loosely bound.", "°C": [200, 300, 400], "forward": {"rev-vdW-DF2_zero_point_change_to_the_top_eV": -0.07, "rev-vdW-DF2_prefactor_over_the_top_at_300_°C_per_s": "1.1e+13", "log10_rate_constant_per_s": {"rev-vdW-DF2": [11.6, 11.9, 12.1], "r²SCAN+rVV10": [11.3, 11.7, 11.9], "optB88-vdW": [11.3, 11.6, 11.9], "RPBE": [11.3, 11.7, 12.0], "range": [0.3, 0.3, 0.2], "range_without_RPBE": [0.3, 0.3, 0.2]}}, "backward": {"rev-vdW-DF2_zero_point_change_to_the_top_eV": -0.04, "rev-vdW-DF2_prefactor_over_the_top_at_300_°C_per_s": "1.4e+13", "log10_rate_constant_per_s": {"rev-vdW-DF2": [8.5, 9.3, 9.9], "r²SCAN+rVV10": [7.7, 8.7, 9.4], "optB88-vdW": [9.1, 9.9, 10.4], "RPBE": [9.4, 10.1, 10.6], "range": [1.7, 1.4, 1.2], "range_without_RPBE": [1.4, 1.2, 1.0]}}, "from_the_gas": {"about": "Of an ideal gas that is trapped at every collision, and then either leaves or takes this step, on 15 sites a nm².", "collisions_per_site_and_s_at_10_Pa": [12000.0, 11000.0, 10000.0], "log10_chance_per_collision": {"rev-vdW-DF2": [0.0, 0.0, 0.0], "r²SCAN+rVV10": [0.0, 0.0, 0.0], "optB88-vdW": [0.0, 0.0, 0.0], "RPBE": [-0.3, -0.6, -0.9], "range": [0.3, 0.6, 0.9], "range_without_RPBE": [0.0, 0.0, 0.0]}}}, "in_rev-vdW-DF2": {"apart": {"SiH3CH3*": "Si to 1 Co and 1 Si; H to 1 Si; H to 1 Co", "SiH2CH3*": "Si to 2 Co and 2 Si; H to 1 Co", "H*": "H to 1 Co and 1 Si"}, "along_the_path": {"before": {"eV_against_the_top_on_the_structures_mesh": -0.2, "parting_Si5–H8_Å": 1.79, "bonded": "Si to 1 Co and 1 Si; H to 1 Si; H to 1 Co"}, "top": {"eV_against_the_top_on_the_structures_mesh": 0.0, "parting_Si5–H8_Å": 2.55, "bonded": "Si to 1 Co and 1 Si; H to 1 Si; H to 1 Co"}, "after": {"eV_against_the_top_on_the_structures_mesh": 0.0, "parting_Si5–H8_Å": 2.7, "bonded": "Si to 1 Co and 1 Si; H to 1 Si; H to 2 Co"}}, "at_the_top": {"bonds_to_the_slab_Å": {"Si5–Co(s)": [2.21], "Si5–Si(s)": [2.56], "H6–Si(s)": [1.75], "H8–Co(s)": [1.55]}, "own_bonds_Å": {"C1–H2": 1.1, "C1–H3": 1.1, "C1–H4": 1.1, "C1–Si5": 1.88, "Si5–H6": 1.66, "Si5–H7": 1.5}, "bader_charge_e": -0.23, "bader_charges_e": {"C1": -0.71, "H2": 0.02, "H3": 0.02, "H4": 0.02, "Si5": 1.93, "H6": -0.69, "H7": -0.64, "H8": -0.18}, "work_function_eV": {"clean": 4.79, "with_it": 4.5}, "d_band_centre_of_the_bonded_atoms_when_clean_eV": -1.05, "largest_move_of_a_slab_atom_Å": 0.13, "wavenumbers_cm-1": "350i 59 93 142 170 212 290 358 459 633 682 703 776 856 1138 1225 1394 1395 1398 1652 2095 2930 2999 3024", "structure_Å": "C1 0.00 0.00 3.16; H2 -0.53 0.33 4.07; H3 0.92 -0.52 3.47; H4 -0.62 -0.73 2.62; Si5 0.45 1.45 2.04; H6 -1.08 2.05 1.79; H7 0.92 2.62 2.86; H8 2.62 1.24 0.73; Si(s) -0.96 2.21 0.05; Co(s) 1.26 1.16 0.00"}}, "doubts": ["Some of these results are doubtful; see the notes after them."], "notes_on_the_results": {"doubts": ["On PET-MAD the molecule broke as it landed in 10 of 40 tries, so it probably also has a faster way to split than this one."]}, "run_times": ["a search for a fragment's poses with the learned potential PET-MAD (104 atoms): 585 s on 16 vCPUs (AMD EPYC).", "a search for a step's saddles with the learned potential PET-MAD (104 atoms): 1,176 s on 16 vCPUs (AMD EPYC).", "rev-vdW-DF2 search for a saddle and its ends in our DFT code, with the learned potential PET-MAD choosing the steps, 2 runs (104 atoms): 444 to 957 s each on 16 vCPUs (AMD EPYC).", "rev-vdW-DF2 relaxation of a slab in our DFT code (96 atoms): 26 s on 16 vCPUs (AMD EPYC).", "rev-vdW-DF2 single point on a slab in our DFT code, with a search for lower electronic states, 3 runs (96 to 104 atoms): 18 to 391 s each on 16 vCPUs (AMD EPYC).", "r²SCAN+rVV10 single point on a slab in our DFT code, with a search for lower electronic states, 2 runs (96 to 104 atoms): 173 to 262 s each on 16 vCPUs (AMD EPYC).", "optB88-vdW single point on a slab in our DFT code, with a search for lower electronic states, 2 runs (96 to 104 atoms): 42 to 83 s each on 16 vCPUs (AMD EPYC).", "RPBE single point on a slab in our DFT code, with a search for lower electronic states, 2 runs (96 to 104 atoms): 36 to 96 s each on 16 vCPUs (AMD EPYC).", "searches for saddles and their ends with a learned potential, and not DFT (104 atoms): 28 s on one shared H100.", "rev-vdW-DF2 force constants of an adsorbate by finite differences in our DFT code, 2 runs (104 atoms): 537 to 546 s each on 16 vCPUs (AMD EPYC)."]}